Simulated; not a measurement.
{"formula": "Ca2ZnIn", "space_group": "P4/mmm", "property": "plasma frequency and Fermi velocity", "method": {"name": "r²SCAN", "program": "The DFT code and BoltzTraP2 26.3.1", "known_error": "In our tests on 28 metals, its plasma frequencies missed the measured ones by 13% in the median and were mostly too high, most of all in the magnets Fe and FeSn, at 1.7 and 2.6 times the measured."}, "notes": ["BoltzTraP2 interpolated the bands from 3042 irreducible k-points. The sums over the Fermi surface are at 300 K, without spin–orbit coupling. The plasma frequency is Drude's, unscreened. All electrons are taken to have one mean free path λ, which isn't calculated. Correlations that make electrons heavier are left out."], "structure": {"cell": {"a": 5.365, "c": 3.692}, "sites": [["Ca", "2e", 0, 0.5, 0.5], ["Zn", "1a", 0, 0, 0], ["In", "1c", 0.5, 0.5, 0]], "relaxed_in": "r²SCAN", "starting_structure": "a calculated one from the Alexandria database"}, "values": {"plasma_frequency_eV": 4.43, "rms_fermi_velocity_1e5_m_per_s": 6.89, "resistivity_times_mean_free_path_1e-16_ohm_m2": 18.8, "lowest_plasma_frequency_eV": 3.56, "highest_plasma_frequency_eV": 5.79, "resistivity_times_mean_free_path_along_best_axis_1e-16_ohm_m2": 12.2, "resistivity_times_mean_free_path_along_worst_axis_1e-16_ohm_m2": 26.0}, "ground_state": {"method": "r²SCAN", "program": "dft", "energy_above_hull_meV_per_atom": 33, "magnetic_order": "none"}, "notes_on_the_results": {"notes": ["The plasma frequency is 3.56 eV in the ab plane and 5.79 along c, with a root mean square of 4.43. On their own k-mesh, these sums have 0.42 states per eV and atom at the Fermi level.", "The resistivity times λ is 26.0 × 10⁻¹⁶ Ω m² in the ab plane and 12.2 along c, with a harmonic mean of 18.8."]}, "run_times": {"this_property": ["r²SCAN single point with band energies, 7 runs (4 atoms, 432 k-points): from 11 s (bands at 80 k-points) to 20 s (bands at 195 k-points) on 4 vCPUs, summing to 1.7 min.", "r²SCAN single point with band energies, 2 runs (4 atoms, 432 k-points): 8 s (bands at 1,170 k-points) and 12 s (bands at 3,042 k-points) on 16 vCPUs (AMD EPYC).", "BoltzTraP2, band interpolation and Boltzmann transport, 5 runs (4 atoms, 4 bands): from 10 s (469 irreducible k-points) to 92 s (3,042 irreducible k-points) on 4 vCPUs (AMD EPYC), summing to 2.4 min.", "Together these used 22 vCPU-minutes."]}}